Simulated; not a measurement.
{"formula": "LaRe2Si2", "space_group": "Imma", "property": "electric field gradients and quadrupole couplings", "method": {"name": "r²SCAN", "program": "dft", "known_error": "In our tests on 74 crystals, 83 quadrupole couplings of various elements lay typically 10% from the measured ones, and within 25% four times in five, though small ones can be far off."}, "notes": ["The gradients are for atoms at rest. Vzz is the tensor's principal value of largest size. A coupling is the size of eQVzz/h, for the isotope's tabulated quadrupole moment Q (Stone, IAEA, INDC(NDS)-0833, 2021). A site's number counts its element's sites in the structure's order. The gradients are calculated with harder PAW data than usual, which can change the gradients at elements other than Re by about a tenth.", "Spin–orbit coupling is left out, which can move the gradients at and beside Re. In our tests it moved some heavy elements' by next to nothing, and Bi's in Bi₂Se₃ by over half."], "caution": "Some of these results are doubtful; see the notes after them.", "values": {"sites": {"La": {"Vzz_1e21_V_per_m2": -3.73, "asymmetry": 0.98, "isotope": "139La", "quadrupole_coupling_size_MHz": 18.6, "highest_NQR_line_MHz": 3.57}, "Re1": {"Vzz_1e21_V_per_m2": -9.59, "asymmetry": 0.04, "Vzz_axis": "along b", "isotope": "187Re", "quadrupole_coupling_size_MHz": 450, "highest_NQR_line_MHz": 135}, "Re2": {"Vzz_1e21_V_per_m2": -7.01, "asymmetry": 0.2, "Vzz_axis": "along a", "isotope": "187Re", "quadrupole_coupling_size_MHz": 329, "highest_NQR_line_MHz": 97.9}, "Si1": {"Vzz_1e21_V_per_m2": 4.24, "asymmetry": 0.07}, "Si2": {"Vzz_1e21_V_per_m2": -2.88, "asymmetry": 0.92}}}, "structure": {"cell": {"a": 4.154, "b": 4.247, "c": 21.01}, "sites": [["La", "4e", 0, 0.25, 0.1623], ["Re", "4e", 0, 0.25, 0.4621], ["Re", "4e", 0, 0.25, 0.9649], ["Si", "4e", 0, 0.25, 0.6026], ["Si", "4e", 0, 0.25, 0.7215]], "relaxed_in": "r²SCAN", "starting_structure": "a measured one from the Crystallography Open Database"}, "ground_state": {"method": "r²SCAN", "program": "dft", "energy_above_hull_meV_per_atom": 0, "magnetic_order": "none"}, "notes_on_the_results": {"notes": ["By Löwdin's projections, Re1's d orbitals hold 6.03 electrons, and dxy + dx²−y² − (dxz + dyz)/2 − dz² is 0.00, with z along the axis of Vzz; Re2's d orbitals hold 5.97 electrons, and dxy + dx²−y² − (dxz + dyz)/2 − dz² is 0.00, with z along the axis of Vzz. These counts move charge from anions to cations, so they compare only between sites with like neighbours, and to about 0.03 electron. A positive imbalance makes Vzz more positive, but uneven p orbitals, which aren't counted, often outweigh it.", "At La, Si1 and Si2, a coarser mesh of k-points may change the gradient by up to a quarter, or by 0.04 × 10²¹ V/m² where it is small.", "Where the asymmetry is near 1, Vzz's sign and axis say little."]}, "run_times": {"this_property": ["r²SCAN single point with electric field gradients, 2 runs (10 atoms, 800 eV cutoff): 51 s (945 k-points) and 73 s (2,160 k-points) on 16 vCPUs (AMD EPYC).", "r²SCAN single point (10 atoms, 480 k-points): 24 s on 4 vCPUs (AMD EPYC).", "Together these used 35 vCPU-minutes."]}}